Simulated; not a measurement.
{"film": "amorphous Nb₂O₅", "gas": "H₂", "bond": "Nb–O", "reaction": "Nb–O + H₂ → Nb–H + H–O", "method": "Plane-wave PAW DFT in VASP 6.6.1, at Γ, in fixed periodic cells with one molecule and no spin. The learned potential PET-MAD, with D3(BJ), proposed paths from each bond's roomiest sides, chose the bonds that DFT repeats, and chose the optimiser's steps. r²SCAN+rVV10 converged every minimum and saddle on its own forces at 400 eV, and relaxed down both sides of each saddle. Vibrations, and the energies that an outcome or a doubt quotes, are also at those settings. The other energies are single points at those structures, at 600 eV and with harder PAW datasets for most non-metals, in r²SCAN+rVV10, r²SCAN, rev-vdW-DF2 and PBE0-D3(BJ), of which the last three may prefer other structures. The top and the products were also tried as a triplet and with opposed spins, in r²SCAN+rVV10.", "cells": "The film is modelled by 6 periodic cells, with no surface, which were chosen from 8 for a low energy and a wide gap. First the learned potential PET-MAD-S 1.6 quenched them from the melt at a median of about 60 K/ps, with springs to keep hot anions from pairing. r²SCAN, in an earlier build of our DFT code, then aged each by keeping whichever of over 100 local disturbances lowered it, and r²SCAN+rVV10 relaxed it to zero stress. This record uses 3 of them, with their atoms relaxed again in VASP.", "atoms_in_a_cell": {"Nb": 30, "O": 75}, "check_against_measurements": "These reactions missed our check against the literature, which is thin, and covers only H₂O and H₂ at Si–O, Ge–O, Si–Si and Si–N. With zero-point energies, r²SCAN+rVV10's lowest energies of reaction were 0.5 to 1.6 eV under four measured enthalpies, in silica, a sodium silicate and amorphous silicon, with one sign right. That mean error of 1.1 eV, or 530% of their size, misses both our first mark of 35% and the looser 0.3 eV that replaced it. Looking afterwards, we found each measured value between our lowest and typical ones, so these quickly made cells' most strained bonds are probably weaker than those that such measurements see. Only two of three measured orders were right, as H₂ came out harder to free from silicon than from its nitride. Two barriers met their mark of 25% on average, which says little: H₂'s release from silicon was 36% too high, and SiO₂'s typical barrier for H₂O matched a value that a model only extrapolates from the growth of cracks.", "known_errors": "In 14 such reactions of small molecules, all four functionals put the top too low against CCSD(T), by 0.16 to 0.23 eV on average (12 to 18%). So their agreement doesn't bound the error, and a rate may be 10³ to 10⁴ times too high at 25 °C, though tunnelling would raise the true one. Their energies of reaction were 0.03 to 0.05 eV off (4 to 8%). At 26 bonds in films, none of them a sulphide or selenide, our second DFT code agreed in r²SCAN+rVV10 to about 0.01 eV (1 to 2%). So did a 2×2×2 mesh, but for In₂O₃ and silicon's Si–Si, where it was 0.05 to 0.08 eV higher (3 to 13%). The search can miss the molecule's lowest pose near a bond, which leaves a barrier too low. The rest is by the learned potential. In a cell twice as wide, tops moved by 0.05 eV on average (3%) and products by 0.08 eV (13%), mostly down. The choice of random bonds leaves a typical value unsure by about 0.2 eV (11% of a top, and 27% of an energy of reaction), and a lowest value depends on these cells' few most strained bonds. The search is less sure in a film with a metal. In three of six such cases, twice the effort found a top or products 0.3 to 0.4 eV lower (about half the lowest values' mean size). It moved medians by up to 0.4 eV (45% of their mean size) for H₂O, and by up to 1.9 eV (160%) for HBr in Al₂O₃, so a large molecule's typical values in a dense film mean little.", "definitions": "The molecule H–Y splits across one of the film's bonds M–X, to give M–Y and X–H. Here M is Nb, X is O, and Y is the molecule's other H. At a metal, Y usually ends among several cations, of which M is only one and needn't be the nearest, so a film's different bonds can give much the same products. H₂ might instead reduce the cations, with both H on O, which wasn't searched, and may end far lower. Energies over the free gas include the strain of making room in a cell of fixed volume, which a surface would spare, and which can outweigh the bonds' own energies in a dense film or for a large molecule. The molecule reacts alone, inside the film. A second molecule, a surface, a charge or a radical can lower the barrier greatly. Other reactions, as where H goes to an atom that isn't bonded to M, weren't searched, and may be easier or end lower. These products too may lie lower once they have moved further apart. The top is the path's highest saddle, and the barrier counts from the lowest minimum found before it, which is usually the intact molecule near the bond or bound to M. Its way through the film to that minimum isn't included, and may be the slower step. The potential also proposed other forms of the molecule and of the products near the path's two ends, and the ways between those and the path weren't followed. The energy of reaction is that of the products' lowest form found. Where the film relaxed lower once the gas was taken away, energies count from that. Rates are for one bond, by harmonic transition-state theory, with no tunnelling or back reaction. Only the molecule, M, X and X's own H vibrate, none more softly than 60 cm⁻¹. A prefactor goes with the barrier as given, and so holds the zero-point term. The rate at 1 bar is the rate once there times the chance that a molecule is there, in equilibrium with an ideal gas, and free energies have each gas at 1 bar. The film needn't last at these temperatures.", "search": "The cells have 515 such bonds. The potential searched 24 at random, and 24 more whose tops or products were their cell's lowest in a quicker look at the rest. At the random ones it found a saddle at 22 and products that didn't last at 2. Those counts aren't DFT's.", "summary_eV": {"the lowest top over the free gas": {"r²SCAN+rVV10": 0.63, "r²SCAN": 0.77, "rev-vdW-DF2": 0.69, "PBE0-D3(BJ)": 0.66}, "the barrier at the bond with the lowest top": {"r²SCAN+rVV10": 0.67, "r²SCAN": 0.68, "rev-vdW-DF2": 0.63, "PBE0-D3(BJ)": 0.74}, "the lowest energy of reaction": {"r²SCAN+rVV10": -0.36, "r²SCAN": -0.23, "rev-vdW-DF2": -0.24, "PBE0-D3(BJ)": -0.42, "note": "H₂ might instead reduce the cations, with both H on O, which wasn't searched, and may end far lower. M and X stay bonded."}, "a typical top over the free gas": {"r²SCAN+rVV10": 1.73, "r²SCAN": 1.86, "rev-vdW-DF2": 1.77, "PBE0-D3(BJ)": 1.69, "note": "It's over 3 bonds. M and X stay bonded at 3 of them. A doubt at one of them: The path's own end is only 0.20 eV under its top, so the way on to the products' lowest form may pass higher."}, "a typical barrier": {"note": "None is given at a metal, where it would mostly measure dragging a bound molecule from another cation to a crowded bond."}, "a typical energy of reaction": {"r²SCAN+rVV10": 1.09, "r²SCAN": 1.23, "rev-vdW-DF2": 1.14, "PBE0-D3(BJ)": 1.07, "note": "It's over 3 bonds. M and X stay bonded at 3 of them."}}, "methods_agree_on": {"the sign of the lowest energy of reaction": true, "the sign of a typical energy of reaction": true, "the order of the bonds' tops": false, "the order of their energies of reaction": false}, "bonds": [{"cell": 1, "atoms_M_and_X": [18, 86], "chosen_for": "being typical", "outcome": "The path has one saddle. M and X stay bonded in the products.", "over_the_free_gas_and_the_bare_film_eV": {"before the top": {"r²SCAN+rVV10": 0.03, "r²SCAN": 0.16, "rev-vdW-DF2": 0.08, "PBE0-D3(BJ)": 0.0}, "top": {"r²SCAN+rVV10": 1.91, "r²SCAN": 2.01, "rev-vdW-DF2": 2.0, "PBE0-D3(BJ)": 1.61}, "products": {"r²SCAN+rVV10": 1.22, "r²SCAN": 1.34, "rev-vdW-DF2": 1.33, "PBE0-D3(BJ)": 0.98}}, "barrier_eV": {"r²SCAN+rVV10": 1.88, "r²SCAN": 1.86, "rev-vdW-DF2": 1.92, "PBE0-D3(BJ)": 1.61}, "r²SCAN+rVV10": {"zero-point_energies_to_add_eV": {"before the top": 0.11, "top": 0.15, "products": 0.28}, "top's_imaginary_wavenumber_with_the_rest_of_the_film_held_per_cm": 968, "bare_film": {"M's_neighbours_Å": "O 1.89, O 1.98, O 2.03, O 2.05, O 2.10, O 2.12, O 2.25", "X's_neighbours_Å": "Nb 1.89, Nb 2.00", "angles_at_X_from_M_degrees": [139], "distances_Å": {"M–X": 1.89}, "Bader_charges": {"M": 2.85, "X": -1.13}, "gap_at_Γ_eV": {"r²SCAN+rVV10": 3.07, "PBE0-D3(BJ)": 4.86}}, "before the top": {"distances_Å": {"M–X": 1.9, "M–Y": 4.06, "Y–H": 0.75, "X–H": 2.99}, "Bader_charges": {"M": 2.85, "X": -1.13, "Y": 0.0, "H": 0.0}, "Y's_neighbours_Å": "H 0.75", "gap_at_Γ_eV": {"r²SCAN+rVV10": 3.07, "PBE0-D3(BJ)": 4.86}}, "top": {"distances_Å": {"M–X": 2.1, "M–Y": 1.85, "Y–H": 0.99, "X–H": 1.2}, "Bader_charges": {"M": 2.76, "X": -1.18, "Y": -0.29, "H": 0.45}, "other_bonds_changed": {"parted": {"Nb–O": 1}}, "gap_at_Γ_eV": {"r²SCAN+rVV10": 2.84, "PBE0-D3(BJ)": 4.54}}, "products": {"distances_Å": {"M–X": 2.13, "M–Y": 1.7, "Y–H": 2.11, "X–H": 0.98}, "Bader_charges": {"M": 2.64, "X": -1.26, "Y": -0.22, "H": 0.65}, "Y's_neighbours_Å": "Nb 1.70", "other_bonds_changed": {"made": {"Nb–O": 1}, "parted": {"Nb–O": 2}}, "gap_at_Γ_eV": {"r²SCAN+rVV10": 2.26, "PBE0-D3(BJ)": 3.94}}, "atoms_about_M_at_the_top_Å": "Nb(M) 0.00 0.00 0.00; H(Y) 1.73 -0.63 -0.12; O -1.81 -0.62 -0.54; H(H) 1.96 0.32 -0.21; O -0.68 1.41 1.30; O 0.39 -0.64 1.93; O(X) 1.52 1.44 -0.20; O 0.19 -2.12 0.06; O -0.87 1.46 -1.31; O 0.59 -0.76 -1.96; Nb 0.76 -2.97 -1.67; O 3.39 -0.30 1.12; Nb 1.79 3.38 -0.10; O 1.02 3.43 -1.87; O 3.14 2.87 1.26; O 3.74 0.97 -2.52", "rates": {"25 °C": {"log10_prefactor_per_s": 11.5, "log10_rate_once_there_per_s": -20.3, "log10_rate_at_1_bar_per_s": -27.2, "its_range_over_the_methods": [-29.0, -22.2], "free_energy_of_reaction_eV": 1.81}, "400 °C": {"log10_prefactor_per_s": 11.5, "log10_rate_once_there_per_s": -2.6, "log10_rate_at_1_bar_per_s": -8.5, "its_range_over_the_methods": [-9.3, -6.3], "free_energy_of_reaction_eV": 2.32}, "900 °C": {"log10_prefactor_per_s": 11.4, "log10_rate_once_there_per_s": 3.3, "log10_rate_at_1_bar_per_s": -2.1, "its_range_over_the_methods": [-2.6, -0.9], "free_energy_of_reaction_eV": 3.01}}}}, {"cell": 2, "atoms_M_and_X": [3, 61], "chosen_for": "a low top and low products", "outcome": "The path has one saddle. M and X stay bonded in the products.", "over_the_free_gas_and_the_bare_film_eV": {"before the top": {"r²SCAN+rVV10": 0.48, "r²SCAN": 0.59, "rev-vdW-DF2": 0.58, "PBE0-D3(BJ)": 0.38}, "top": {"r²SCAN+rVV10": 0.97, "r²SCAN": 1.1, "rev-vdW-DF2": 1.06, "PBE0-D3(BJ)": 0.92}, "products": {"r²SCAN+rVV10": -0.36, "r²SCAN": -0.23, "rev-vdW-DF2": -0.24, "PBE0-D3(BJ)": -0.42}}, "barrier_eV": {"r²SCAN+rVV10": 0.5, "r²SCAN": 0.5, "rev-vdW-DF2": 0.48, "PBE0-D3(BJ)": 0.54}, "r²SCAN+rVV10": {"zero-point_energies_to_add_eV": {"before the top": 0.21, "top": 0.12, "products": 0.23}, "top's_imaginary_wavenumber_with_the_rest_of_the_film_held_per_cm": 1111, "bare_film": {"M's_neighbours_Å": "O 1.84, O 1.86, O 1.88, O 1.88, O 2.49", "X's_neighbours_Å": "Nb 1.88, Nb 2.03", "angles_at_X_from_M_degrees": [99], "distances_Å": {"M–X": 1.88}, "Bader_charges": {"M": 2.7, "X": -1.07}, "gap_at_Γ_eV": {"r²SCAN+rVV10": 3.1, "PBE0-D3(BJ)": 4.87}}, "before the top": {"distances_Å": {"M–X": 1.92, "M–Y": 2.16, "Y–H": 0.76, "X–H": 2.01}, "Bader_charges": {"M": 2.71, "X": -1.07, "Y": 0.03, "H": -0.01}, "Y's_neighbours_Å": "H 0.76, Nb 2.16", "gap_at_Γ_eV": {"r²SCAN+rVV10": 3.12, "PBE0-D3(BJ)": 4.89}}, "top": {"distances_Å": {"M–X": 2.08, "M–Y": 1.95, "Y–H": 0.96, "X–H": 1.29}, "Bader_charges": {"M": 2.68, "X": -1.12, "Y": -0.35, "H": 0.4}, "gap_at_Γ_eV": {"r²SCAN+rVV10": 3.07, "PBE0-D3(BJ)": 4.82}}, "products": {"distances_Å": {"M–X": 2.1, "M–Y": 1.84, "Y–H": 2.23, "X–H": 1.01}, "Bader_charges": {"M": 2.68, "X": -1.28, "Y": -0.43, "H": 0.69}, "Y's_neighbours_Å": "Nb 1.84, Nb 1.93", "other_bonds_changed": {"made": {"Nb–H(Y)": 1}, "parted": {"Nb(M)–O": 1}}, "gap_at_Γ_eV": {"r²SCAN+rVV10": 3.08, "PBE0-D3(BJ)": 4.83}}, "atoms_about_M_at_the_top_Å": "Nb(M) 0.00 0.00 0.00; O 1.08 -0.34 1.44; O 0.04 -1.59 -0.92; O -1.69 0.25 0.78; H(Y) 1.39 1.10 -0.82; H(H) 0.60 1.61 -1.01; O(X) -0.68 1.66 -1.05; O -0.24 2.08 1.46; O 2.71 -1.07 -0.73; Nb -2.18 2.22 0.09; O 2.67 1.99 0.85; O 1.20 0.81 -3.38; Nb 2.78 -0.12 -2.56; O -3.09 1.85 -1.57; O 3.47 1.59 -1.79; O 1.10 3.48 -2.16", "rates": {"25 °C": {"log10_prefactor_per_s": 14.2, "log10_rate_once_there_per_s": 5.8, "log10_rate_at_1_bar_per_s": -10.9, "its_range_over_the_methods": [-13.0, -10.0], "free_energy_of_reaction_eV": 0.18}, "400 °C": {"log10_prefactor_per_s": 13.5, "log10_rate_once_there_per_s": 9.8, "log10_rate_at_1_bar_per_s": -1.3, "its_range_over_the_methods": [-2.2, -0.8], "free_energy_of_reaction_eV": 0.68}, "900 °C": {"log10_prefactor_per_s": 13.2, "log10_rate_once_there_per_s": 11.1, "log10_rate_at_1_bar_per_s": 2.1, "its_range_over_the_methods": [1.5, 2.3], "free_energy_of_reaction_eV": 1.37}}}}, {"cell": 2, "atoms_M_and_X": [7, 61], "chosen_for": "a low top", "outcome": "The path has one saddle. In the settled film from which these energies count, M and X have parted with no gas.", "over_the_free_gas_and_the_bare_film_eV": {"before the top": {"r²SCAN+rVV10": -0.03, "r²SCAN": 0.09, "rev-vdW-DF2": 0.06, "PBE0-D3(BJ)": -0.08}, "top": {"r²SCAN+rVV10": 0.63, "r²SCAN": 0.77, "rev-vdW-DF2": 0.69, "PBE0-D3(BJ)": 0.66}, "products": {"r²SCAN+rVV10": 0.29, "r²SCAN": 0.42, "rev-vdW-DF2": 0.41, "PBE0-D3(BJ)": 0.19}}, "barrier_eV": {"r²SCAN+rVV10": 0.67, "r²SCAN": 0.68, "rev-vdW-DF2": 0.63, "PBE0-D3(BJ)": 0.74}, "r²SCAN+rVV10": {"zero-point_energies_to_add_eV": {"before the top": 0.16, "top": 0.09, "products": 0.21}, "top's_imaginary_wavenumber_with_the_rest_of_the_film_held_per_cm": 860, "film_relaxed_lower_by_eV": 0.16, "bare_film": {"M's_neighbours_Å": "O 1.92, O 1.97, O 1.97, O 1.97, O 2.02, O 2.15", "X's_neighbours_Å": "Nb 1.79, Nb 2.09", "angles_at_X_from_M_degrees": [55, 167], "distances_Å": {"M–X": 3.99}, "Bader_charges": {"M": 2.81, "X": -1.05}, "gap_at_Γ_eV": {"r²SCAN+rVV10": 3.06, "PBE0-D3(BJ)": 4.87}}, "before the top": {"distances_Å": {"M–X": 3.96, "M–Y": 2.21, "Y–H": 0.76, "X–H": 2.78}, "Bader_charges": {"M": 2.81, "X": -1.05, "Y": 0.02, "H": 0.01}, "Y's_neighbours_Å": "H 0.76, Nb 2.21", "other_bonds_changed": {"made": {"Nb–O(X)": 1}, "parted": {"Nb–O": 1}}, "gap_at_Γ_eV": {"r²SCAN+rVV10": 3.06, "PBE0-D3(BJ)": 4.86}}, "top": {"distances_Å": {"M–X": 3.59, "M–Y": 1.94, "Y–H": 0.99, "X–H": 1.25}, "Bader_charges": {"M": 2.78, "X": -1.08, "Y": -0.39, "H": 0.44}, "other_bonds_changed": {"made": {"Nb–O(X)": 1}, "parted": {"Nb–O": 1}}, "gap_at_Γ_eV": {"r²SCAN+rVV10": 3.06, "PBE0-D3(BJ)": 4.76}}, "products": {"distances_Å": {"M–X": 3.8, "M–Y": 1.77, "Y–H": 1.88, "X–H": 0.98}, "Bader_charges": {"M": 2.71, "X": -1.24, "Y": -0.39, "H": 0.66}, "Y's_neighbours_Å": "Nb 1.77", "other_bonds_changed": {"made": {"Nb–O": 1, "Nb–O(X)": 1}, "parted": {"Nb–O": 1}}, "gap_at_Γ_eV": {"r²SCAN+rVV10": 2.54, "PBE0-D3(BJ)": 4.23}}, "atoms_about_M_at_the_top_Å": "Nb(M) 0.00 0.00 0.00; O -0.87 -0.27 -1.71; H(Y) 1.50 0.17 -1.22; O -0.22 1.94 0.07; O 0.46 -1.95 -0.15; O -0.38 0.20 2.00; O -1.84 -0.81 0.41; O 1.81 -0.43 1.20; H(H) 2.22 -0.51 -1.34; Nb 2.24 -2.45 0.08; O(X) 3.00 -1.48 -1.31; O 3.29 1.25 -2.43; O 1.20 0.64 -4.10; O 3.58 -2.29 1.48; O 2.23 -4.16 -0.60; O 4.82 -0.16 0.57; O 3.43 -1.42 -3.84; Nb 4.81 -2.30 -2.63; O 4.85 -3.37 -0.83; O 5.61 -0.60 -1.97", "rates": {"25 °C": {"log10_prefactor_per_s": 13.6, "log10_rate_once_there_per_s": 2.4, "log10_rate_at_1_bar_per_s": -4.6, "its_range_over_the_methods": [-6.9, -4.6], "free_energy_of_reaction_eV": 0.79}, "400 °C": {"log10_prefactor_per_s": 12.9, "log10_rate_once_there_per_s": 7.9, "log10_rate_at_1_bar_per_s": 1.6, "its_range_over_the_methods": [0.6, 1.6], "free_energy_of_reaction_eV": 1.27}, "900 °C": {"log10_prefactor_per_s": 12.6, "log10_rate_once_there_per_s": 9.8, "log10_rate_at_1_bar_per_s": 3.8, "its_range_over_the_methods": [3.2, 3.8], "free_energy_of_reaction_eV": 1.9}}}}, {"cell": 3, "atoms_M_and_X": [24, 67], "chosen_for": "being typical", "outcome": "The path has one saddle. The barrier counts from another minimum of the molecule's, which lies 0.05 eV under the path's start. With the rest of the film held, the reacting atoms have no unstable vibration at the top, so their softest stands in for it, and any rate is rougher. The products' lowest form is 0.36 eV under the path's own end. M and X stay bonded in the products.", "over_the_free_gas_and_the_bare_film_eV": {"before the top": {"r²SCAN+rVV10": 0.44, "r²SCAN": 0.55, "rev-vdW-DF2": 0.51, "PBE0-D3(BJ)": 0.41}, "top": {"r²SCAN+rVV10": 1.72, "r²SCAN": 1.84, "rev-vdW-DF2": 1.79, "PBE0-D3(BJ)": 1.7}, "products": {"r²SCAN+rVV10": 1.15, "r²SCAN": 1.28, "rev-vdW-DF2": 1.19, "PBE0-D3(BJ)": 1.2}}, "barrier_eV": {"r²SCAN+rVV10": 1.29, "r²SCAN": 1.28, "rev-vdW-DF2": 1.27, "PBE0-D3(BJ)": 1.29}, "r²SCAN+rVV10": {"zero-point_energies_to_add_eV": {"before the top": 0.16, "top": 0.17, "products": 0.25}, "bare_film": {"M's_neighbours_Å": "O 1.79, O 1.93, O 1.97, O 2.00, O 2.07, O 2.34", "X's_neighbours_Å": "Nb 1.87, Nb 2.00", "angles_at_X_from_M_degrees": [163], "distances_Å": {"M–X": 2.0}, "Bader_charges": {"M": 2.87, "X": -1.13}, "gap_at_Γ_eV": {"r²SCAN+rVV10": 3.3, "PBE0-D3(BJ)": 5.09}}, "before the top": {"distances_Å": {"M–X": 2.01, "M–Y": 3.67, "Y–H": 0.74, "X–H": 2.4}, "Bader_charges": {"M": 2.86, "X": -1.14, "Y": 0.0, "H": -0.02}, "Y's_neighbours_Å": "H 0.74", "gap_at_Γ_eV": {"r²SCAN+rVV10": 3.32, "PBE0-D3(BJ)": 5.11}}, "top": {"distances_Å": {"M–X": 2.29, "M–Y": 1.88, "Y–H": 1.18, "X–H": 1.08}, "Bader_charges": {"M": 2.73, "X": -1.2, "Y": -0.39, "H": 0.52}, "gap_at_Γ_eV": {"r²SCAN+rVV10": 2.73, "PBE0-D3(BJ)": 4.35}}, "products": {"distances_Å": {"M–X": 2.23, "M–Y": 1.9, "Y–H": 3.33, "X–H": 0.98}, "Bader_charges": {"M": 2.75, "X": -1.26, "Y": -0.41, "H": 0.62}, "Y's_neighbours_Å": "Nb 1.90, Nb 2.01", "other_bonds_changed": {"made": {"Nb–H(Y)": 1}}, "gap_at_Γ_eV": {"r²SCAN+rVV10": 2.89, "PBE0-D3(BJ)": 4.54}}, "atoms_about_M_at_the_top_Å": "Nb(M) 0.00 0.00 0.00; O 1.28 -1.24 0.40; H(Y) -0.67 -0.84 1.54; O -0.09 -0.55 -1.81; O 1.36 1.36 -0.51; H(H) -0.39 0.19 2.06; O -2.12 -0.15 -0.04; O(X) -0.01 1.19 1.96; O -1.17 1.92 -0.97; O -0.59 -2.95 -0.29; Nb 0.74 -3.17 0.98; O -2.77 -2.53 1.44; O -0.36 -3.19 2.54; O -1.14 0.07 4.00; Nb -0.43 1.94 3.71; O 0.64 3.50 3.38", "rates": {"25 °C": {"log10_prefactor_per_s": 12.2, "log10_rate_once_there_per_s": -9.6, "log10_rate_at_1_bar_per_s": -24.6, "its_range_over_the_methods": [-26.6, -24.3], "free_energy_of_reaction_eV": 1.7}, "400 °C": {"log10_prefactor_per_s": 12.0, "log10_rate_once_there_per_s": 2.4, "log10_rate_at_1_bar_per_s": -7.6, "its_range_over_the_methods": [-8.5, -7.5], "free_energy_of_reaction_eV": 2.2}, "900 °C": {"log10_prefactor_per_s": 11.8, "log10_rate_once_there_per_s": 6.3, "log10_rate_at_1_bar_per_s": -1.9, "its_range_over_the_methods": [-2.4, -1.8], "free_energy_of_reaction_eV": 2.86}}}, "doubts": ["Some of these results are doubtful; see the notes after them."], "notes_on_the_results": {"doubts": ["The path's own end is only 0.20 eV under its top, so the way on to the products' lowest form may pass higher."]}}, {"cell": 3, "atoms_M_and_X": [27, 45], "chosen_for": "being typical", "outcome": "The path has one saddle. M and X stay bonded in the products.", "over_the_free_gas_and_the_bare_film_eV": {"before the top": {"r²SCAN+rVV10": 0.08, "r²SCAN": 0.2, "rev-vdW-DF2": 0.14, "PBE0-D3(BJ)": 0.05}, "top": {"r²SCAN+rVV10": 1.56, "r²SCAN": 1.72, "rev-vdW-DF2": 1.52, "PBE0-D3(BJ)": 1.76}, "products": {"r²SCAN+rVV10": 0.91, "r²SCAN": 1.07, "rev-vdW-DF2": 0.91, "PBE0-D3(BJ)": 1.03}}, "barrier_eV": {"r²SCAN+rVV10": 1.48, "r²SCAN": 1.52, "rev-vdW-DF2": 1.38, "PBE0-D3(BJ)": 1.71}, "r²SCAN+rVV10": {"zero-point_energies_to_add_eV": {"before the top": 0.12, "top": 0.1, "products": 0.24}, "top's_imaginary_wavenumber_with_the_rest_of_the_film_held_per_cm": 873, "bare_film": {"M's_neighbours_Å": "O 1.86, O 1.88, O 1.90, O 2.03, O 2.09, O 2.19", "X's_neighbours_Å": "Nb 1.86, Nb 1.96", "angles_at_X_from_M_degrees": [145], "distances_Å": {"M–X": 1.86}, "Bader_charges": {"M": 2.87, "X": -1.12}, "gap_at_Γ_eV": {"r²SCAN+rVV10": 3.3, "PBE0-D3(BJ)": 5.09}}, "before the top": {"distances_Å": {"M–X": 1.86, "M–Y": 3.08, "Y–H": 0.74, "X–H": 2.76}, "Bader_charges": {"M": 2.87, "X": -1.12, "Y": 0.04, "H": -0.04}, "Y's_neighbours_Å": "H 0.74", "gap_at_Γ_eV": {"r²SCAN+rVV10": 3.31, "PBE0-D3(BJ)": 5.1}}, "top": {"distances_Å": {"M–X": 2.3, "M–Y": 1.97, "Y–H": 0.99, "X–H": 1.22}, "Bader_charges": {"M": 2.77, "X": -1.15, "Y": -0.34, "H": 0.41}, "other_bonds_changed": {"made": {"Nb–O": 3, "Nb(M)–O": 1}}, "gap_at_Γ_eV": {"r²SCAN+rVV10": 3.05, "PBE0-D3(BJ)": 4.79}}, "products": {"distances_Å": {"M–X": 2.19, "M–Y": 1.85, "Y–H": 2.26, "X–H": 0.99}, "Bader_charges": {"M": 2.75, "X": -1.28, "Y": -0.38, "H": 0.65}, "Y's_neighbours_Å": "Nb 1.85, Nb 2.10", "other_bonds_changed": {"made": {"Nb–O": 3, "Nb–H(Y)": 1, "Nb(M)–O": 1}}, "gap_at_Γ_eV": {"r²SCAN+rVV10": 2.88, "PBE0-D3(BJ)": 4.59}}, "atoms_about_M_at_the_top_Å": "Nb(M) 0.00 0.00 0.00; O -1.42 1.10 0.40; O 0.91 1.50 -0.81; H(Y) -0.76 -1.77 -0.39; O 0.87 0.81 1.70; H(H) -1.03 -1.72 0.56; O 1.24 -0.76 -1.68; O 1.44 -1.46 0.89; O(X) -1.03 -1.20 1.67; O -1.20 -0.06 -1.99; Nb 0.00 -1.22 -3.09; O -3.02 0.33 2.57; Nb -2.10 -1.27 3.23; O -0.45 -3.03 -2.82; O -3.50 -2.60 0.35; O -0.64 -1.38 4.38; O -2.63 -3.04 2.91", "rates": {"25 °C": {"log10_prefactor_per_s": 12.7, "log10_rate_once_there_per_s": -12.3, "log10_rate_at_1_bar_per_s": -20.4, "its_range_over_the_methods": [-23.9, -19.9], "free_energy_of_reaction_eV": 1.45}, "400 °C": {"log10_prefactor_per_s": 12.3, "log10_rate_once_there_per_s": 1.2, "log10_rate_at_1_bar_per_s": -5.4, "its_range_over_the_methods": [-6.9, -5.1], "free_energy_of_reaction_eV": 1.95}, "900 °C": {"log10_prefactor_per_s": 12.1, "log10_rate_once_there_per_s": 5.7, "log10_rate_at_1_bar_per_s": -0.3, "its_range_over_the_methods": [-1.1, -0.1], "free_energy_of_reaction_eV": 2.63}}}}], "run_times": ["r²SCAN+rVV10 relaxation of the film alone, in VASP, 3 runs (105 atoms): 1,381 to 1,860 s each on 16 vCPUs (AMD EPYC).", "a search for the reaction's paths with the learned potential PET-MAD and D3(BJ), 3 runs (107 atoms): 2,731 to 4,600 s each on 8 vCPUs (AMD EPYC, Intel Xeon).", "r²SCAN+rVV10 search for the saddle and its two sides, in VASP, with the learned potential PET-MAD choosing the steps, 5 runs (107 atoms): 3,013 to 10,181 s each on 16 vCPUs (AMD EPYC, Intel Xeon).", "r²SCAN+rVV10 relaxation of the products, in VASP, with the learned potential PET-MAD choosing the steps, 5 runs (107 atoms): 506 to 1,552 s each on 16 vCPUs (AMD EPYC).", "single points in r²SCAN+rVV10, then rev-vdW-DF2, then r²SCAN, then PBE0-D3(BJ), in VASP, 20 runs (2 to 107 atoms): 162 to 7,772 s each on 16 vCPUs (AMD EPYC, Intel Xeon).", "r²SCAN+rVV10 vibrations of the reacting atoms, by finite differences, in VASP, 20 runs (105 to 107 atoms): 1,307 to 3,525 s each on 16 vCPUs (AMD EPYC, Intel Xeon).", "r²SCAN+rVV10 single points with no spin, opposed spins and as a triplet, in VASP, 10 runs (107 atoms): 1,295 to 2,474 s each on 16 vCPUs (AMD EPYC, Intel Xeon).", "r²SCAN+rVV10 relaxation of the film once the gas is taken out, in VASP, with the learned potential PET-MAD choosing the steps, 5 runs (105 atoms): 404 to 1,426 s each on 16 vCPUs (AMD EPYC, Intel Xeon).", "r²SCAN+rVV10 relaxation and vibrations of the free gas, in VASP (2 atoms): 198 s on 16 vCPUs (AMD EPYC)."]}